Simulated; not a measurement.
{"formula": "LiSrLuS3", "space_group": "C2/m", "property": "relaxed structure and formation energy", "method": {"name": "r²SCAN", "program": "dft", "known_error": "On compounds other than oxides and halides in our tests, it missed measured formation enthalpies by 0.06 eV per atom and volumes by 1.6% on average. Its competing phases and elements may have used any of our builds. Put on one zero, their energies agreed within 0.13 meV per atom in nine of ten, but about one magnetic run in fifty ended in another state."}, "notes": ["A learned potential took the relaxation's first steps, and DFT finished it. No distortion of lower symmetry was looked for, except any that an order of spins or orbitals brings, so the crystal may be unstable against one.", "The hull is built from a list of measured and predicted phases of these elements, in the same method. Most of those were relaxed by a learned potential and then loosely by DFT, which in a few left the potential's cell as it was.", "A label such as S1 counts that element's sites, in the structure's order.", "Our list of phases has no other structure of this formula, so none was compared.", "The gap in r²SCAN is typically 20 to 30% too narrow, by our tests."], "structure": {"cell": {"a": 16.716, "b": 3.912, "c": 8.266, "beta": 104.1}, "sites": [["Li", "4i", 0.0036, 0, 0.701], ["Sr", "4i", 0.3651, 0, 0.9346], ["Lu", "4i", 0.3349, 0, 0.4154], ["S", "2a", 0, 0, 0], ["S", "2d", 0, 0.5, 0.5], ["S", "4i", 0.169, 0, 0.3622], ["S", "4i", 0.174, 0, 0.8074]], "relaxed_in": "r²SCAN", "before_relaxation": {"source": "a calculated one from the Open Quantum Materials Database", "space_group": "C2/m", "cell": {"a": 16.7, "b": 3.915, "c": 8.269, "beta": 104.2}, "sites": [["Li", "4i", 0.0042, 0, 0.7005], ["Sr", "4i", 0.3654, 0, 0.936], ["Lu", "4i", 0.3348, 0, 0.4161], ["S", "2a", 0, 0, 0], ["S", "2d", 0, 0.5, 0.5], ["S", "4i", 0.1687, 0, 0.3609], ["S", "4i", 0.1741, 0, 0.8071]]}}, "values": {"formation_energy_eV_per_atom": -2.208, "energy_above_hull_meV_per_atom": 9, "cohesive_energy_eV_per_atom": 4.97, "band_gap_eV": 2.1, "gap_is_direct": false, "least_direct_gap_eV": 2.3, "density_g_per_cm3": 4.63, "volume_Å3_per_atom": 21.84, "magnetic_order": "none", "dimensions_of_bonding": 3, "is_polar": false, "nearest_neighbours_Å": {"Li–S": 2.49, "Lu–S": 2.67, "Sr–S": 2.93}, "neighbours": {"Li": "5 S at 2.49 to 2.80 Å [distorted LiS₅ trigonal bipyramid]", "Sr": "7 S (2 at 2.93, 4 at 3.08 and 1 at 3.11 Å)", "Lu": "6 S (2 at 2.67, 1 at 2.68 and 3 at 2.70 Å) [LuS₆ octahedron, angles 85 to 94°]", "S1": "2 Li at 2.49 Å (180° apart) and 4 Sr at 2.93 Å", "S2": "4 Li at 2.56 Å and 2 Lu at 2.68 Å", "S3": "3 Lu at 2.70 Å, 1 Li at 2.80 Å and 2 Sr at 3.08 Å", "S4": "2 Lu at 2.67 Å, 1 Li at 2.77 Å and 3 Sr (2 at 3.08 and 1 at 3.11 Å)"}, "shortest_distances_of_other_pairs_Å": {"Li–Li": 3.3, "Li–Lu": 3.65, "Li–Sr": 3.81, "Sr–Sr": 3.91, "Lu–Lu": 3.91}, "lowest_mixture_of_other_formulas": [{"formula": "LiLuS2", "space_group": "R-3m", "share_of_atoms": 0.667, "formation_energy_eV_per_atom": -2.093, "structure_is_by_analogy": true}, {"formula": "SrS", "space_group": "Fm-3m", "share_of_atoms": 0.333, "formation_energy_eV_per_atom": -2.464, "structure_is_from": "the Materials Project"}], "energy_above_that_mixture_meV_per_atom": 9}, "notes_on_the_results": {"notes": ["Through its 5 S, Li shares edges with 1 Li, 4 Sr and 4 Lu, and corners with 5 Li (Li–S–Li 100 to 180°), 1 Sr and 1 Lu. Through its 7 S, Sr shares faces with 2 Sr, edges with 4 Li, 3 Sr and 4 Lu, and corners with 1 Li, 2 Sr and 4 Lu. Through its 6 S, Lu shares edges with 4 Li, 4 Sr and 4 Lu, and corners with 1 Li, 4 Sr and 1 Lu (Lu–S–Lu 180°).", "The formation energy is relative to bcc Li, fcc Sr (ferromagnetic in r²SCAN, unlike the real metal; the moments lower that metal by about 8 meV per Sr atom), hcp Lu (ferromagnetic in r²SCAN, unlike the real metal; the moments lower that metal by about 25 meV per Lu atom) and orthorhombic S₈.", "No moments survive from a start with parallel spins.", "The band gap is indirect, from Γ to the zone-boundary point k = (1, 0, 0). The least direct gap lies at the zone-boundary point k = (1, 0, 0). Here k is in the reciprocal axes of the conventional cell."]}, "run_times": {"relaxation_and_ground_state": ["The learned potential PET-MAD, first guess at the structure, which DFT may not use (12 atoms): 9 s on 4 vCPUs (Intel Xeon).", "r²SCAN single point, 2 runs (12 atoms): 8 s (36 k-points, spin-polarised) and 20 s (160 k-points) on 4 vCPUs.", "r²SCAN relaxation (12 atoms, 36 k-points, 5 steps): 20 s on 4 vCPUs (Intel Xeon).", "r²SCAN single point with band energies, 2 runs (12 atoms, 36 k-points): 6 s (bands at 10 k-points) and 24 s (bands at 60 k-points) on 4 vCPUs.", "Together these used 5.8 vCPU-minutes."]}}